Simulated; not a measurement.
{"formula": "Mg15Si", "space_group": "P-6m2", "property": "electric field gradients and quadrupole couplings", "method": {"name": "r²SCAN", "program": "dft", "known_error": "In our tests on 74 crystals, 83 quadrupole couplings of various elements lay typically 10% from the measured ones, and within 25% four times in five, though small ones can be far off."}, "notes": ["The gradients are for atoms at rest. Vzz is the tensor's principal value of largest size. A coupling is the size of eQVzz/h, for the isotope's tabulated quadrupole moment Q (Stone, IAEA, INDC(NDS)-0833, 2021). A site's number counts its element's sites in the structure's order."], "caution": "Some of these results are doubtful; see the notes after them.", "structure": {"cell": {"a": 6.283, "c": 10.193}, "sites": [["Mg", "1a", 0, 0, 0], ["Mg", "2h", "1/3", "2/3", 0.2478], ["Mg", "3j", 0.5016, 0.4984, 0], ["Mg", "3k", 0.4974, 0.5026, 0.5], ["Mg", "6n", 0.8354, 0.1646, 0.2578], ["Si", "1b", 0, 0, 0.5]], "relaxed_in": "r²SCAN", "starting_structure": "a calculated one from the Alexandria database"}, "values": {"sites": {"Mg1": {"Vzz_1e21_V_per_m2": 0.03}, "Mg2": {"Vzz_1e21_V_per_m2": 0.02}, "Mg3": {"Vzz_1e21_V_per_m2": 0.19, "asymmetry": 0.73, "Vzz_axis": "along c", "isotope": "25Mg", "quadrupole_coupling_size_MHz": 0.912, "highest_NQR_line_MHz": 0.252}, "Mg4": {"Vzz_1e21_V_per_m2": 0.61, "asymmetry": 0.18, "Vzz_axis": "at right angles to c (towards a neighbouring Si)", "isotope": "25Mg", "quadrupole_coupling_size_MHz": 2.96, "highest_NQR_line_MHz": 0.881}, "Mg5": {"Vzz_1e21_V_per_m2": 0.31, "asymmetry": 0.32, "Vzz_axis": "towards a neighbouring Si", "isotope": "25Mg", "quadrupole_coupling_size_MHz": 1.47, "highest_NQR_line_MHz": 0.433}, "Si": {"Vzz_1e21_V_per_m2": 0.53, "asymmetry": 0.0}}}, "ground_state": {"method": "r²SCAN", "program": "dft", "energy_above_hull_meV_per_atom": 68, "magnetic_order": "none"}, "notes_on_the_results": {"notes": ["At Mg1, a coarser mesh of k-points changes the gradient by 29%.", "At Mg2, a coarser mesh of k-points changes the gradient by 196%.", "At Mg3, a coarser mesh of k-points changes the gradient by 9%.", "At Mg5, a coarser mesh of k-points changes the gradient by 12%.", "At Si, a coarser mesh of k-points may change the gradient by up to a quarter, or by 0.04 × 10²¹ V/m² where it is small.", "At Mg1 the asymmetry comes out as 0.00, with Vzz along c, and 25Mg's coupling and highest NQR line as 0.141 and 0.042 MHz. Only Vzz is given as a value, and it shows only that the gradient is near zero, since in a metal so small a one may be mostly the k-mesh's noise.", "At Mg2 the asymmetry comes out as 0.00, with Vzz along c, and 25Mg's coupling and highest NQR line as 0.091 and 0.027 MHz. Only Vzz is given as a value, and it shows only that the gradient is near zero, since in a metal so small a one may be mostly the k-mesh's noise."]}, "run_times": {"this_property": ["r²SCAN single point with electric field gradients (16 atoms, 700 k-points): 13 s on 16 vCPUs (AMD EPYC).", "r²SCAN single point with electric field gradients (16 atoms, 320 k-points): 18 s on 4 vCPUs (AMD EPYC).", "Together these used 4.7 vCPU-minutes."]}}